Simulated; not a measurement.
{"formula": "Na2TiF6", "space_group": "P321", "property": "large polarons", "method": {"name": "r²SCAN, by Fröhlich's model and Feynman's solution of it, from the band masses, the Born charges and the vibrations at Γ", "program": "dft", "known_error": "In our tests on six simple semiconductors and halides, the electrons' coupling lay within 20% of the value that follows from measurements in five (listed by Devreese, arXiv:cond-mat/0004497) and was half of it in CuCl (whose measured phonon we took from memory), and holes, edges of d or f bands and compounds of Pb, Bi or Po weren't tested."}, "notes": ["Masses are in electron masses, at the polar phonons' energy from each band edge, and α is the Fröhlich coupling. The model leaves out short-range forces, which can trap a carrier whatever its α.", "Here k is in the reciprocal vectors of the cell that is given.", "The remaining notes are on the crystal's structure and ground state.", "The gap of a halide in r²SCAN is typically 25 to 35% too narrow, by our tests."], "values": {"electron_frohlich_coupling": 26.5, "electron_polaron_binding_meV": null, "electron_polaron_mass_m_e": null, "hole_frohlich_coupling": null, "hole_polaron_binding_meV": null, "hole_polaron_mass_m_e": null, "mean_longitudinal_polar_phonon_meV": 49}, "structure": {"cell": {"a": 9.163, "c": 5.076}, "sites": [["Na", "3e", 0.3724, 0, 0], ["Na", "3f", 0.708, 0, 0.5], ["Ti", "1a", 0, 0, 0], ["Ti", "2d", "1/3", "2/3", 0.5001], ["F", "6g", 0.0837, 0.1933, 0.7898], ["F", "6g", 0.1407, 0.5904, 0.7108], ["F", "6g", 0.2252, 0.4728, 0.2897]], "relaxed_in": "r²SCAN", "starting_structure": "a calculated one from the Materials Project"}, "ground_state": {"method": "r²SCAN", "program": "dft", "energy_above_hull_meV_per_atom": 0, "magnetic_order": "none"}, "notes_on_the_results": {"notes": ["ε∞ is 2.06 and ε₀ is 5.73, and 1/ε∞ − 1/ε₀, as a mean over directions, is 0.311. The longitudinal polar modes that screen most lie between 14 and 84 meV. One mean stands for them only roughly.", "Electrons, at Γ: the conductivity mass is 21, and α uses ⟨√m⟩² = 24. Summed over the polar modes, α is 26.51, and with a mean phonon of 49 meV the length √(ħ/2mω) is 1.8 Å. The polaron is bound by 3830 meV, and its mass is 310000. With the band's anisotropy, the coupling is taken to add to the polaron's mass as α = 29.72 would in a round band. By direction and band, the masses run from about 13 to 40 or more, so one mass stands for them only roughly. The polaron's binding and mass count as no value, since so strongly coupled a carrier may well trap itself and hop, which a large polaron's model doesn't describe.", "Holes, at a point near k = (0.46, 0, 0.19): their bands are flat in some direction, so they have no mass, and the model doesn't apply."]}, "run_times": {"this_property": ["r²SCAN DFPT Γ-point phonons, permittivity and Born charges with their ground state (27 atoms, 36 k-points, further k-points of its own for the field's response): 71 s on 16 vCPUs (AMD EPYC).", "r²SCAN single point with band energies, 2 runs (27 atoms, 36 k-points): 13 s (bands at 56 k-points) and 40 s (bands at 197 k-points) on 16 vCPUs (AMD EPYC).", "Together these used 33 vCPU-minutes."]}}